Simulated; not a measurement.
{"property": "charge levels of a point defect", "host": "bulk 2H-MoS₂", "formula": "MoS2", "space_group": "P6_3/mmc", "defect": "Ti on a site of Mo", "symbol": "Ti_Mo", "method": "The defects' values and the gaps are calculated by DFT, and not measured. The main ones are the hybrid HSE06's, with r²SCAN's beside them where those were obtained. The program is the DFT code (and for some runs version 0.2.0), a plane-wave PAW code, at 420 eV, with one mean-value k-point in each supercell. In every functional the cell is held at the measured lattice, and the host's sites and the distances between them are r²SCAN's. At each charge r²SCAN relaxed many starts in the small cell (sites, bonds made or broken, spins and random moves), and the best of those in the main cell. HSE06 then relaxed the best few at the charges that might be stable, with further starts where a carrier might settle on one atom. Charged cells have Kumagai and Oba's correction (Phys. Rev. B 89, 195205), by our own code, with the static permittivity. Band edges are the perfect crystal's in the same functional, a hybrid's from a coarse mesh plus r²SCAN's change to a fine one, and they aren't shifted to the measured gap. As a check of the size, r²SCAN's lowest structures were relaxed again in the large cell. There is no spin–orbit coupling, dispersion term or vibrational energy. Each run's spin is collinear and fixed. Open shells with no net spin were tried only on dangling bonds in a covalent crystal, or where some moments had turned over by themselves. Holes on separate anions were mostly tried only with parallel spins, so their net spin is undecided.", "known_error": "Against 60 measured levels of pairs, most of them in Si and none a deep one in an oxide, this method's HSE06 missed by 0.09 eV on average and by at most 0.42, so close levels or spins may be in the wrong order, and 14 of the 60 came out metastable or at or beyond a band's edge. Against 18 measured binding energies HSE06 missed by 0.21 eV on average and by at most 0.74, nearly always binding too strongly. Other functionals' values weren't checked against measurements. Levels in wide-gap oxides and nitrides are probably less sure, since they move with the share of exact exchange. The large cell moved about 95% of r²SCAN's levels and bindings by 0.09 eV or less, though it tends to move a layered host's further. Searching 61 defects again, with three times the random moves, found a lower state in HSE06 for 5 of them, by 0.2 to 0.5 eV, and at 7 of 183 stable charges.", "definitions": "Each charge has the lowest sites, shape and spin that were found for it, so a level may join states on unlike sites. Levels are thermodynamic. Stable charges, structures and unlabelled values are HSE06's. A level at or just beyond an edge is of a localised state, and may lie inside the real gap, above all where HSE06's is too narrow. Another functional's values are for the same charges, from its own valence band, and may lie outside its own gap. They're left out where no such state was obtained in it, or its lowest isn't counted. A state isn't counted if a carrier has over 30% of its weight spread on the far half of the atoms, so shallow, hydrogen-like levels are missing, and such a donor or acceptor shows as charged across the gap. Nor is one in which the host breaks down at an extreme charge, by joining its anions with more holes than the parts bring or by further atoms leaving their sites, though most that have a milder charge's shape do count, as do most pairs with v_O at +2. Such states weren't searched in full. A state's energy is its cell's less the perfect cell's, with its electrons exchanged at the valence band's top and no reservoir for its atoms. Its nearest atoms are in Å from its middle. An atom's moment is the spin in its share of the cell, which can be a neighbour's dangling bond's. A small v is a vacancy.", "notes_with_values_in_HSE06_unless_they_name_another_method": [], "band_gap_eV": {"HSE06": 1.44, "r2SCAN": 1.0}, "stable_charges_in_HSE06": [0, -1, -2], "charge_transition_levels": [{"transition": "(0/-1)", "above_valence_band_eV": {"HSE06": 0.17, "r2SCAN": 0.08, "r2SCAN_in_the_large_cell": 0.09}, "below_conduction_band_in_HSE06_eV": 1.26}, {"transition": "(-1/-2)", "above_valence_band_eV": {"HSE06": 0.61, "r2SCAN": 0.44, "r2SCAN_in_the_large_cell": 0.39}, "below_conduction_band_in_HSE06_eV": 0.82}], "states": [{"method": "HSE06", "charge": 0, "stable_for_fermi_levels_eV": [0.0, 0.17], "net_spin_μB": 0, "structure": "One Ti lies on a 6-fold site of Mo, with 6 S at 2.40 Å.", "energy_eV": {"HSE06": 2458.524}, "of_which_Kumagai_Oba_correction_eV": 0, "nearest_atoms": ["Ti 0.00 0.00 0.00", "S 1.60 -0.93 1.52", "S 1.61 -0.93 -1.52", "S -1.61 -0.93 -1.52", "S -1.61 -0.93 1.51", "S 0.00 1.86 -1.51", "S 0.00 1.86 1.52", "Mo 3.19 -0.02 0.00", "Mo 1.61 -2.77 0.00", "Mo -3.20 -0.02 0.00", "Mo -1.61 -2.76 0.00", "Mo 1.59 2.78 0.00", "Mo -1.59 2.78 0.00"], "next_state_found": {"method": "HSE06", "higher_by_eV": {"HSE06": 0.26}, "net_spin_μB": 2, "structure": "One Ti lies on a 6-fold site of Mo, with 6 S at 2.38 to 2.41 Å. Its largest moments, in μB, are 0.35 on Mo, 0.34 on Mo, 0.18 on Ti and 0.11 on Mo."}}, {"method": "HSE06", "charge": -1, "stable_for_fermi_levels_eV": [0.17, 0.61], "net_spin_μB": 1, "structure": "One Ti lies on a 6-fold site of Mo, with 6 S at 2.40 Å. Its largest moments, in μB, are 0.11 on Mo, 0.11 on Mo, 0.10 on Ti, 0.10 on Mo, 0.10 on Mo and 0.10 on Mo.", "energy_eV": {"HSE06": 2458.695}, "of_which_Kumagai_Oba_correction_eV": 0.202, "nearest_atoms": ["Ti 0.00 0.00 0.00", "S 1.60 -0.93 1.52", "S 1.60 -0.93 -1.52", "S -1.60 -0.93 -1.52", "S -1.61 -0.93 1.52", "S 0.00 1.86 -1.52", "S 0.00 1.86 1.52", "Mo 3.19 -0.01 0.00", "Mo -3.20 -0.01 0.00", "Mo -1.61 -2.76 0.00", "Mo 1.61 -2.77 0.00", "Mo -1.59 2.78 0.00", "Mo 1.59 2.78 0.00"]}, {"method": "HSE06", "charge": -2, "stable_for_fermi_levels_eV": [0.61, 1.44], "net_spin_μB": 0, "structure": "One Ti lies on a 6-fold site of Mo, with 6 S at 2.39 Å.", "energy_eV": {"HSE06": 2459.308}, "of_which_Kumagai_Oba_correction_eV": 0.657, "nearest_atoms": ["Ti 0.00 0.00 0.00", "S -1.59 -0.92 -1.53", "S -1.59 -0.92 1.53", "S 1.59 -0.92 1.53", "S 1.59 -0.92 -1.53", "S 0.00 1.84 -1.53", "S 0.00 1.84 1.53", "Mo -3.19 0.00 0.00", "Mo 3.19 0.00 0.00", "Mo -1.59 2.76 0.00", "Mo -1.60 -2.76 0.00", "Mo 1.59 2.77 0.00", "Mo 1.60 -2.76 0.00"]}], "search": {"charges_tried": [-4, -3, -2, -1, 0, 1, 2], "r2SCAN_relaxations_in_the_small_cell": 274, "r2SCAN_relaxations_in_the_main_cell": 10, "HSE06_relaxations": 5}, "host_crystal": {"lattice": "measured (Physical Review B 65, 0921051, 2002), with the atoms relaxed in r²SCAN", "primitive_cell_Å": ["3.1690 0.0000 0.0000", "-1.5845 2.7444 0.0000", "0.0000 0.0000 12.3240"], "atoms_Å": ["Mo 0.0000 1.8296 3.0810", "Mo 1.5845 0.9148 9.2430", "S 0.0000 1.8296 7.6898", "S 1.5845 0.9148 4.6342", "S 1.5845 0.9148 1.5278", "S 0.0000 1.8296 10.7962"], "static_permittivity_in_r2SCAN_xx_yy_zz": [14.9, 14.9, 6.0], "supercells": {"small": {"atoms": 72, "nearest_image_Å": 11}, "main": {"atoms": 120, "nearest_image_Å": 12.7, "matrix": [[4, 0, 0], [0, -1, -1], [3, 5, 0]], "k_point": [0.23, 0.27, 0.25]}, "large": {"atoms": 240, "nearest_image_Å": 17.6}}}, "run_times": ["search of many r²SCAN relaxations, four at a time, in the small cell, 7 runs (72 atoms): 445 to 1,761 s each on 16 vCPUs (AMD EPYC, Intel Xeon).", "r²SCAN relaxation, in the main cell, 11 runs: 58 to 411 s each on 8 vCPUs (AMD EPYC).", "HSE06 band edges, in the primitive cell (6 atoms): 14 s on 32 vCPUs (AMD EPYC).", "r²SCAN band edges, in the primitive cell, 2 runs (6 atoms): 10 s each on 32 vCPUs (AMD EPYC).", "HSE06 relaxation, in the main cell, 6 runs: 6 to 14 s each on one H100.", "r²SCAN relaxation, in the large cell: 50 s on 32 vCPUs (AMD EPYC).", "r²SCAN relaxation, in the large cell, 3 runs: 5 to 8 s each on one H100."]}